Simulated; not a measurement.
{"title": "On HfF₄(-111), one Hf atom takes 3 Me₂amd in exchange for the surface's halide", "sort": "ligand exchange", "process": "A model of a step in thermal atomic layer etching. Materials and reagents are varied systematically, so this pair needn't be a known or workable etch.", "surface": "HfF₄(-111). The reacting atom is one of the top Hf atoms, chosen for its low coordination. It starts with 6 F as neighbours, of which 2 F are terminal.", "notation": "Each energy is that of its equation's right side less the left, so it's negative where energy is released. What isn't in square brackets is a gas. Me₂amd is N,N'-dimethylacetamidinate.", "series": [{"series": "On fluorides and fluorinated surfaces, a metal atom takes 3 Me₂amd in exchange for the surface's halide", "what_changes": "the surface", "here": "HfF₄(-111)"}, {"series": "On surfaces of HfF₄, a metal atom takes 3 Me₂amd in exchange for the surface's halide", "what_changes": "the face or the site", "here": "HfF₄(-111)"}, {"series": "On HfF₄(-111), one Hf atom takes 3 of an anionic ligand in exchange for the surface's halide", "what_changes": "the ligand", "here": "Me₂amd"}, {"series": "On HfF₄(-111), one Hf atom takes one Me₂amd after another", "what_changes": "their number", "here": 3}], "method": {"slab": "The slab was cut from the crystal, at r²SCAN+rVV10's lattice, as a stoichiometric and nonpolar one whose ending the learned potential PET-MAD chose. Both its sides were relaxed in r²SCAN+rVV10 before its lowest atoms were held. For this record DFT relaxed all but the 69 held atoms of the slab's 195 (Hf₃₉F₁₅₆), in a periodic cell of 12.51 by 15.25 Å at 111° (1.78 nm²) that is 35 Å high.", "dft": "Plane-wave PAW DFT in our DFT code, with a cutoff of 570 eV (around which the plane waves fade out), the Γ point alone, Gaussian smearing of 0.02 eV and a dipole correction. Each gas is one molecule in a box, at the same cutoff. Structures were converged on r²SCAN+rVV10's own forces, to 0.03 eV/Å unless a doubt says otherwise, by our optimiser, in which a learned potential only chooses the next point. Each energy is then a single point with a search for lower electronic states, magnetic ones included. The values in HSE06-D3(BJ), rev-vdW-DF2, RPBE and ωB97M-V are such single points on r²SCAN+rVV10's structures, and not those methods' own minima or saddles. RPBE has no dispersion term, so can put a state that dispersion binds, as it does a large adsorbed molecule, far too high.", "search": "Each changed surface was searched with the potential PET-MAD-S 1.6, learned from r²SCAN without spin, with D3(BJ) added, in 432 to 480 relaxations from random starts, short hot dynamics, ligands placed anew and hops of anions. Only forms in which every ligand is whole and bonded to the reacting atom, and no other metal atom has moved by over 1.6 Å, were counted. Those counts include a deeper search, from new starts and with more moves of anions, for the surface with 2 Me₂amd on its Hf atom and 2 F fewer, the surface with 3 Me₂amd on its Hf atom and 3 F fewer and the surface without its Hf atom and 4 F. The vacancy was also searched without the limit on moves, which gained 0.1 eV at most. Molecules' shapes and spins were searched with the learned potential OrbMol-v2. DFT relaxed the lowest one or few of each, and its own lowest is given. A lower form may exist.", "crystal": "The bulk crystal is HfF₄ in the space group C2/c, relaxed in r²SCAN+rVV10, with a 3×3×4 mesh of k-points."}, "known_errors": ["This sort missed our check against the temperatures at which chlorosilanes and TiCl₄ begin to etch fluoride powders, which tests only an order. Over 17 cases, the energy of an atom's whole removal from one flat face in r²SCAN+rVV10 put 28 of 38 like pairs (74%) in the measured order, where the mark was 75% and chance gives 50%. Those cases rest on seven slabs, and no other ligand or sort of surface was tested.", "A search with twice the effort and another seed led DFT to a form of one of the changed surfaces over 0.1 eV lower in 11 of 46 repeated cases (by up to 1.33 eV). Those repeats were made without any deeper search. On halides, slabs with 1.5 to 2.1 times the atoms changed 12 cases' energies by 0.076 eV on average (2.1% of their mean size), and by at most 0.22. VASP, on the same structures and where it found the same total moments, changed 26 cases' energies by 0.035 eV on average (1.3% of their mean size), and by at most 0.18. A finer k-mesh changed 24 cases' energies by 0.007 eV on average (0.2% of their mean size), and by at most 0.08.", "With two or more ligands on the atom, one search alone can miss a far lower form. ", "Molecules and crystals passed our check of the changes between like cases, against measured or tabulated enthalpies, which include the vibrations that these energies lack. r²SCAN+rVV10's mean errors, with their shares of the enthalpies' mean size, were 0.17 eV (5%) for 19 sublimations of halides, 0.10 eV (9%) for 13 gaseous dimers and adducts, 0.31 eV (33%) for 9 gas reactions that each exchange two to four F for Cl (half of it from InF₃ alone) and 0.33 eV (35%) for 4 reactions that form gaseous acetylacetonates. In the first two groups its values mostly lie above the enthalpies. On r²SCAN+rVV10's structures the four shares were 4, 8, 50 and 52% in HSE06-D3(BJ); 11, 10, 39 and 46% in rev-vdW-DF2; 43, 42, 41 and 53% in RPBE; 4, 5, 35 and 24% in ωB97M-V.", "Energies are electronic ones, extrapolated to no smearing, with no zero-point, thermal or entropy terms and no spin–orbit coupling. They hold for this slab and coverage, and the slab's size wasn't varied for this case.", "These are differences between minima. No barrier was calculated, nor any decomposition of the ligands, and each gas is the one written molecule, though some would condense or form larger ones."], "values": [{"quantity": "energy to take up the last ligand from its acid", "definition": "[the surface with 2 Me₂amd on its Hf atom and 2 F fewer] + H(Me₂amd) → [the surface with 3 Me₂amd on its Hf atom and 3 F fewer] + HF", "eV": {"r²SCAN+rVV10": 1.27, "HSE06-D3(BJ)": 1.25, "rev-vdW-DF2": 1.24, "RPBE": 2.33, "ωB97M-V": 1.23}, "agreement": "The 4 methods with dispersion agree on the sign, and span 0.04 eV, or 3% of r²SCAN+rVV10's value. RPBE, without dispersion, has the same sign as r²SCAN+rVV10."}, {"quantity": "energy for the atom to leave with its ligands", "definition": "[the surface with 3 Me₂amd on its Hf atom and 3 F fewer] → [the surface without its Hf atom and 4 F] + HfF(Me₂amd)₃", "eV": {"r²SCAN+rVV10": 3.54, "HSE06-D3(BJ)": 3.38, "rev-vdW-DF2": 2.8, "RPBE": -0.34, "ωB97M-V": 3.55}, "agreement": "The 4 methods with dispersion agree on the sign, and span 0.75 eV, or 21% of r²SCAN+rVV10's value. RPBE, without dispersion, has the opposite sign to r²SCAN+rVV10."}, {"quantity": "energy for the atom to leave as its plain halide", "definition": "[the starting surface] → [the surface without its Hf atom and 4 F] + HfF₄", "eV": {"r²SCAN+rVV10": 2.96, "HSE06-D3(BJ)": 2.79, "rev-vdW-DF2": 2.35, "RPBE": 1.16, "ωB97M-V": 2.95}, "agreement": "The 4 methods with dispersion agree on the sign, and span 0.61 eV, or 21% of r²SCAN+rVV10's value. RPBE, without dispersion, has the same sign as r²SCAN+rVV10."}, {"quantity": "energy of the whole removal from this site", "definition": "[the starting surface] + 3 H(Me₂amd) → [the surface without its Hf atom and 4 F] + HfF(Me₂amd)₃ + 3 HF", "eV": {"r²SCAN+rVV10": 4.2, "HSE06-D3(BJ)": 3.92, "rev-vdW-DF2": 3.66, "RPBE": 3.55, "ωB97M-V": 4.04}, "agreement": "The 4 methods with dispersion agree on the sign, and span 0.54 eV, or 13% of r²SCAN+rVV10's value. RPBE, without dispersion, has the same sign as r²SCAN+rVV10."}, {"quantity": "energy of the whole removal from the bulk crystal", "definition": "[one Hf atom's share of the bulk crystal] + 3 H(Me₂amd) → HfF(Me₂amd)₃ + 3 HF", "eV": {"r²SCAN+rVV10": 3.97, "HSE06-D3(BJ)": 3.51, "rev-vdW-DF2": 3.29, "RPBE": 2.87, "ωB97M-V": 3.86}, "agreement": "The 4 methods with dispersion agree on the sign, and span 0.68 eV, or 17% of r²SCAN+rVV10's value. RPBE, without dispersion, has the same sign as r²SCAN+rVV10."}], "notes": ["In the search for the surface with 3 Me₂amd on its Hf atom and 3 F fewer, the learned potential met a form 1.66 eV below its own lowest, in which a ligand broke up or bonded to another atom than a metal's, and which DFT didn't calculate. That form was passed over, so the state may be metastable."], "states": {"about": "All of these are r²SCAN+rVV10's, unless a key names another method. An atom's number is its place in the cell, and a bonded neighbour is any atom within about 1.3 times the sum of the covalent radii. A slab's gap and edges are those of the whole thin slab at its k-points, surface states and underside included, so they aren't the material's own. Where a molecule has no bound empty level, its LUMO is a state of its box. The dipole is the whole cell's, and is positive where its positive end is on top. Numbers differ from state to state. Positions are those of the reacting atom, its ligands and their bonded neighbours, or of the atoms around a vacancy, with the vacuum along +z.", "each": [{"state": "the starting surface", "formula": "Hf₃₉F₁₅₆", "bonded_neighbours_Å": {"Hf13": "F174 1.88, F175 1.88, F153 2.07, F76 2.08, F77 2.09, F82 2.13"}, "bonds_that_tie_it_to_the_surface_Å": {"Hf13": [2.07, 2.08, 2.09, 2.13]}, "bader_charges_e": {"Hf13": 2.89}, "gap_eV": {"r²SCAN+rVV10": 6.02, "HSE06-D3(BJ)": 7.61}, "band_edges_from_the_vacuum_eV": {"r²SCAN+rVV10": {"highest_filled": -10.51, "lowest_empty": -4.49}, "HSE06-D3(BJ)": {"highest_filled": -11.7, "lowest_empty": -4.09}}, "dipole_e_Å": -0.11, "positions_Å": "Hf13 6.33 10.29 19.48; F76 5.63 12.05 18.63; F77 7.32 10.35 17.64; F82 4.81 9.64 18.13; F153 6.89 8.31 19.21; F174 7.81 11.00 20.38; F175 5.08 10.06 20.86"}, {"state": "the surface with 2 Me₂amd on its Hf atom and 2 F fewer", "formula": "Hf₃₉C₈H₁₈N₄F₁₅₄", "other_starts_relaxed_by_dft_lie_higher_by_eV": [0.0], "bonded_neighbours_Å": {"Hf13": "N198 2.12, N213 2.16, N209 2.20, N194 2.24, F81 2.17, F152 2.19, F76 2.21, F173 2.27, C211 2.62, C196 2.64"}, "bonds_that_tie_it_to_the_surface_Å": {"Hf13": [2.17, 2.19, 2.21, 2.27]}, "ligands'_bonds_to_metal_atoms_Å": ["Me₂amd: N194–Hf13 2.24, C196–Hf13 2.64, N198–Hf13 2.12", "Me₂amd: N209–Hf13 2.20, C211–Hf13 2.62, N213–Hf13 2.16"], "rise_from_its_starting_place_Å": 0.14, "bader_charges_e": {"Hf13": 2.72, "N194": -1.35, "N198": -1.33, "N209": -1.34, "N213": -1.33, "sum over the ligands": -0.99}, "gap_eV": {"r²SCAN+rVV10": 2.01, "HSE06-D3(BJ)": 3.0}, "dipole_e_Å": 1.02}, {"state": "the surface with 3 Me₂amd on its Hf atom and 3 F fewer", "formula": "Hf₃₉C₁₂H₂₇N₆F₁₅₃", "other_starts_relaxed_by_dft_lie_higher_by_eV": [0.37, 0.78, 0.78, 0.81, 1.1, 1.2], "bonded_neighbours_Å": {"Hf13": "N208 2.10, N193 2.17, N197 2.20, N212 2.26, N227 2.33, F76 2.15, F152 2.17, C195 2.61, C210 2.63, C228 2.81"}, "bonds_that_tie_it_to_the_surface_Å": {"Hf13": [2.15, 2.17]}, "ligands'_bonds_to_metal_atoms_Å": ["Me₂amd: N193–Hf13 2.17, C195–Hf13 2.61, N197–Hf13 2.20", "Me₂amd: N208–Hf13 2.10, C210–Hf13 2.63, N212–Hf13 2.26", "Me₂amd: N223–Hf36 2.17, C225–Hf36 2.70, N227–Hf13 2.33, N227–Hf36 2.39"], "rise_from_its_starting_place_Å": 0.64, "bader_charges_e": {"Hf13": 2.66, "N193": -1.34, "N197": -1.34, "N208": -1.35, "N212": -1.34, "N223": -1.36, "N227": -1.34, "sum over the ligands": -1.45}, "gap_eV": {"r²SCAN+rVV10": 2.38, "HSE06-D3(BJ)": 3.37}, "band_edges_from_the_vacuum_eV": {"r²SCAN+rVV10": {"highest_filled": -5.1, "lowest_empty": -2.72}, "HSE06-D3(BJ)": {"highest_filled": -5.65, "lowest_empty": -2.28}}, "dipole_e_Å": 1.63, "positions_Å": "Hf13 6.20 9.23 20.11; Hf36 7.26 6.53 18.04; F76 4.79 9.21 18.48; F152 7.16 8.56 18.28; N193 5.85 9.00 22.24; C194 6.55 8.51 23.40; C195 5.04 10.07 22.30; C196 4.67 10.77 23.56; N197 4.65 10.46 21.09; C198 3.85 11.66 20.92; H199 7.21 7.70 23.10; H200 5.86 8.12 24.16; H201 7.17 9.28 23.87; H202 3.70 11.24 23.47; H203 5.40 11.55 23.77; H204 4.67 10.08 24.41; H205 2.82 11.50 21.24; H206 4.26 12.51 21.46; H207 3.84 11.92 19.87; N208 7.52 10.87 20.19; C209 7.52 12.32 20.10; C210 8.58 10.19 20.68; C211 9.83 10.87 21.13; N212 8.34 8.90 20.78; C213 9.34 8.01 21.33; H214 6.49 12.68 20.03; H215 8.05 12.66 19.21; H216 7.99 12.78 20.97; H217 10.67 10.19 21.15; H218 9.68 11.28 22.14; H219 10.07 11.71 20.48; H220 10.21 7.94 20.67; H221 9.68 8.34 22.32; H222 8.93 7.01 21.43; N223 7.62 5.56 19.94; C224 8.43 4.45 20.42; C225 6.52 5.91 20.56; C226 6.01 5.23 21.78; N227 5.87 6.93 19.94; C228 4.42 7.05 20.17; H229 8.90 4.69 21.38; H230 9.23 4.26 19.72; H231 7.83 3.54 20.53; H232 5.41 5.91 22.39; H233 5.41 4.36 21.49; H234 6.84 4.84 22.37; H235 4.05 6.30 20.87; H236 3.88 6.92 19.24; H237 4.14 8.03 20.60"}, {"state": "H(Me₂amd)", "formula": "C₄H₁₀N₂", "other_starts_relaxed_by_dft_lie_higher_by_eV": [0.05], "bonded_neighbours_Å": {"H1": "N2 1.00"}, "bader_charges_e": {"H1": 0.39, "N6": -1.24}}, {"state": "HF", "formula": "HF", "bonded_neighbours_Å": {"H1": "F2 0.92"}, "bader_charges_e": {"H1": 0.72, "F2": -0.72}}, {"state": "the surface without its Hf atom and 4 F", "formula": "Hf₃₈F₁₅₂", "other_starts_relaxed_by_dft_lie_higher_by_eV": [0.0, 0.03, 0.03, 0.12], "bonded_neighbours_Å": {"F170": "Hf32 2.03, Hf9 2.42", "F75": "Hf35 2.17, Hf11 2.18", "Hf9": "8 F at 1.87 to 2.57", "Hf35": "F174 1.87, F149 2.04, F161 2.04, F155 2.13, F139 2.15, F75 2.17, F152 2.21", "Hf32": "F170 2.03, F152 2.04, F79 2.04, F80 2.07, F73 2.10, F154 2.11, F142 2.14", "F149": "Hf35 2.04, Hf20 2.21", "Hf20": "8 F at 1.90 to 2.27"}, "gap_eV": {"r²SCAN+rVV10": 6.05, "HSE06-D3(BJ)": 7.62}, "dipole_e_Å": 0.03, "positions_Å": "Hf9 4.80 12.93 17.19; Hf20 10.87 8.55 17.15; Hf32 4.08 8.89 16.50; Hf35 7.25 6.85 17.81; F75 7.18 8.93 17.17; F149 9.14 7.55 18.10; F170 4.79 10.53 17.47"}, {"state": "HfF(Me₂amd)₃", "formula": "HfC₁₂H₂₇N₆F", "other_starts_relaxed_by_dft_lie_higher_by_eV": [0.04], "bonded_neighbours_Å": {"Hf1": "F2 1.94, N7 2.21, N18 2.23, N37 2.24, N22 2.25, N33 2.26, N3 2.26, C20 2.64, C5 2.68, C35 2.70"}, "bader_charges_e": {"Hf1": 2.65, "F2": -0.74, "N3": -1.33, "N7": -1.33, "N18": -1.31, "N22": -1.33, "N33": -1.33, "N37": -1.33}, "homo_lumo_gap_eV": {"r²SCAN+rVV10": 3.85, "HSE06-D3(BJ)": 4.45}, "positions_Å": "Hf1 10.40 8.98 10.66; F2 11.34 7.30 10.55; N3 8.46 7.87 11.04; C4 7.44 7.20 10.29; C5 8.23 8.53 12.16; C6 6.91 8.57 12.87; N7 9.30 9.22 12.57; C8 9.25 10.08 13.72; H9 7.90 6.66 9.47; H10 6.70 7.89 9.87; H11 6.89 6.46 10.89; H12 7.05 8.54 13.95; H13 6.40 9.51 12.63; H14 6.26 7.75 12.57; H15 9.24 9.52 14.66; H16 8.38 10.75 13.72; H17 10.14 10.71 13.72; N18 12.05 9.86 11.87; C19 12.68 9.48 13.11; C20 12.78 10.12 10.79; C21 14.27 10.22 10.81; N22 12.04 10.19 9.70; C23 12.59 10.42 8.39; H24 11.92 9.13 13.81; H25 13.41 8.67 12.99; H26 13.20 10.32 13.59; H27 14.61 10.74 11.71; H28 14.66 10.73 9.93; H29 14.70 9.21 10.84; H30 13.20 9.58 8.03; H31 11.76 10.54 7.68; H32 13.19 11.33 8.34; N33 8.98 10.47 9.71; C34 8.14 11.60 10.00; C35 9.00 9.87 8.53; C36 8.22 10.33 7.33; N37 9.77 8.80 8.52; C38 9.99 8.01 7.34; H39 8.42 12.50 9.44; H40 7.08 11.41 9.81; H41 8.24 11.85 11.06; H42 7.42 9.62 7.10; H43 7.78 11.31 7.48; H44 8.87 10.36 6.45; H45 10.52 8.56 6.55; H46 9.05 7.63 6.90; H47 10.60 7.15 7.60"}, {"state": "HfF₄", "formula": "HfF₄", "bonded_neighbours_Å": {"Hf1": "F5 1.89, F2 1.89, F4 1.89, F3 1.89"}, "bader_charges_e": {"Hf1": 2.78, "F5": -0.69}}]}, "run_times": ["r²SCAN+rVV10 relaxation in our DFT code, with the learned potential PET-MAD choosing the steps, 20 runs (190 to 237 atoms): 114 to 1,067 s each on 16 vCPUs (AMD EPYC, Intel Xeon).", "r²SCAN+rVV10 single point in our DFT code, with a search for lower electronic states, 20 runs (190 to 237 atoms): 252 to 952 s each on 16 vCPUs (AMD EPYC, Intel Xeon, Intel Xeon 6975P-C).", "search for low forms with the learned potential PET-MAD and D3(BJ), 10 runs (190 to 237 atoms): 3,311 to 10,275 s each on 16 vCPUs (AMD EPYC, Intel Xeon).", "rev-vdW-DF2 single point in our DFT code, with a search for lower electronic states, 5 runs (190 to 237 atoms): 109 to 457 s each on 16 vCPUs (AMD EPYC, Intel Xeon).", "RPBE single point in our DFT code, with a search for lower electronic states, 5 runs (190 to 237 atoms): 140 to 385 s each on 16 vCPUs (AMD EPYC, Intel Xeon).", "HSE06-D3(BJ) single point in our DFT code, with a search for lower electronic states (195 atoms): 31 s on one H200.", "ωB97M-V single point in our DFT code, with a search for lower electronic states (195 atoms): 111 s on one H200.", "HSE06-D3(BJ) single point in our DFT code, with a search for lower electronic states, 4 runs (190 to 237 atoms): 33 to 48 s each on one H100.", "ωB97M-V single point in our DFT code, with a search for lower electronic states, 4 runs (190 to 237 atoms): 108 to 134 s each on one H100.", "search for a molecule's low forms with the learned potential OrbMol-v2, 4 runs (2 to 47 atoms): 16 to 321 s each on 8 vCPUs (AMD EPYC, Intel Xeon).", "r²SCAN+rVV10 relaxation of a molecule in our DFT code, with the learned potential OrbMol-v2 choosing the steps, 6 runs (2 to 47 atoms): 12 to 255 s each on 16 vCPUs (AMD EPYC).", "r²SCAN+rVV10 single point of a molecule in our DFT code, with a search for lower electronic states, 4 runs (2 to 16 atoms): 32 to 57 s each on 8 vCPUs (AMD EPYC).", "rev-vdW-DF2 single point of a molecule in our DFT code, with a search for lower electronic states, 3 runs (2 to 16 atoms): 18 to 47 s each on 8 vCPUs (AMD EPYC).", "RPBE single point of a molecule in our DFT code, with a search for lower electronic states, 3 runs (2 to 16 atoms): 9 to 29 s each on 8 vCPUs (AMD EPYC).", "HSE06-D3(BJ) single point of a molecule in our DFT code, with a search for lower electronic states (16 atoms): 27 s on 16 vCPUs (AMD EPYC).", "ωB97M-V single point of a molecule in our DFT code, with a search for lower electronic states (16 atoms): 129 s on 16 vCPUs (AMD EPYC).", "HSE06-D3(BJ) single point of a molecule in our DFT code, with a search for lower electronic states (2 atoms): 19 s on 8 vCPUs (AMD EPYC).", "ωB97M-V single point of a molecule in our DFT code, with a search for lower electronic states (2 atoms): 66 s on 8 vCPUs (AMD EPYC).", "r²SCAN+rVV10 single point of a molecule in our DFT code, with a search for lower electronic states, 2 runs (47 atoms): 164 to 172 s each on 16 vCPUs (AMD EPYC).", "rev-vdW-DF2 single point of a molecule in our DFT code, with a search for lower electronic states (47 atoms): 82 s on 16 vCPUs (AMD EPYC).", "RPBE single point of a molecule in our DFT code, with a search for lower electronic states (47 atoms): 61 s on 16 vCPUs (AMD EPYC).", "HSE06-D3(BJ) single point of a molecule in our DFT code, with a search for lower electronic states, 2 runs (5 to 47 atoms): 11 to 14 s each on one H200.", "ωB97M-V single point of a molecule in our DFT code, with a search for lower electronic states (47 atoms): 37 s on one H200.", "ωB97M-V single point of a molecule in our DFT code, with a search for lower electronic states (5 atoms): 17 s on one H100.", "r²SCAN+rVV10 single point of the bulk crystal in our DFT code, with a search for lower electronic states (30 atoms): 32 s on 16 vCPUs (AMD EPYC).", "rev-vdW-DF2 single point of the bulk crystal in our DFT code, with a search for lower electronic states (30 atoms): 13 s on 16 vCPUs (AMD EPYC).", "RPBE single point of the bulk crystal in our DFT code, with a search for lower electronic states (30 atoms): 12 s on 16 vCPUs (AMD EPYC).", "HSE06-D3(BJ) single point of the bulk crystal in our DFT code, with a search for lower electronic states (30 atoms): 26 s on one H200.", "ωB97M-V single point of the bulk crystal in our DFT code, with a search for lower electronic states (30 atoms): 43 s on one H200."]}